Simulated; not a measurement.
{"formula": "CuBe2GaS4", "space_group": "I-42m", "property": "second-order optical susceptibility", "method": {"name": "r²SCAN perturbation theory to third order, for the electrons at low frequency with the ions held", "program": "The DFT code, with our own scripts for the figures over directions", "known_error": "In our tests on 17 crystals with gaps over 1.5 eV in r²SCAN, a main entry was typically 15% from the one measured with infrared light and at worst 3 times it, in NaNO₂, and small entries were far rougher."}, "notes": ["The response has local fields but no excitons, and keeps r²SCAN's own gap, which is about 2.6 eV on its k-mesh, though a mesh can miss the band edges.", "d is half of χ⁽²⁾, in Voigt's notation with x, y and z along a, b and c. Symmetry, and Kleinman's at low frequency, gives the entries that aren't listed, and all change sign in the inverted crystal.", "A powder's d is Kurtz and Perry's root mean square over orientations, which ignores phase matching. The largest d is a size, without its sign.", "Copper's filled 3d levels lie too high in r²SCAN, which often makes the gap far too narrow, so the electrons' response may be several times too large.", "A direction in square brackets is a lattice vector's.", "The remaining notes are on the crystal's structure and ground state.", "r²SCAN puts Cu's and Ag's filled d levels too high, so such a compound's gap is typically 0.6 to 1.1 eV too narrow, and can close."], "values": {"powder_d_pm_per_V": 1.38, "largest_d_with_pump_and_harmonic_polarised_alike_pm_per_V": 1.88, "light_polarised_for_that_d": "along [221]", "d_pm_per_V": {"d14": 1.63}, "refractive_indices_for_light_polarised": {"across c": 2.442, "along c": 2.462}, "miller_ratio_pm_per_V": 0.011}, "structure": {"cell": {"a": 5.076, "c": 10.202}, "sites": [["Cu", "2a", 0, 0, 0], ["Be", "4d", 0, 0.5, 0.25], ["Ga", "2b", 0, 0, 0.5], ["S", "8i", 0.2495, 0.2495, 0.1363]], "relaxed_in": "r²SCAN", "starting_structure": "a calculated one, made by putting other elements into a structure from the Materials Project or the Crystallography Open Database and relaxing it with the learned potential PET-OMat"}, "ground_state": {"method": "r²SCAN", "program": "dft", "energy_above_hull_meV_per_atom": 27, "magnetic_order": "none"}, "notes_on_the_results": {"notes": ["Miller's ratio is the powder's d over the cube of the mean linear susceptibility. The run bounds its own numerical error at 0.02 pm/V in an entry of d."]}, "run_times": {"this_property": ["r²SCAN DFPT Raman tensors and χ⁽²⁾ with their ground state (8 atoms, 5×5×5 k-mesh, further k-points of its own for the field's response): 46 s on 16 vCPUs (AMD EPYC)."]}}